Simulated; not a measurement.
{"series": "Loss of X from Zr(NEtMe)X3 as a radical, in the gas", "what_changes": "the ligand X", "about": "These values are gathered from the members' own records, and the series may have further members that aren't given here. A pair of members is compared in the methods that have both. The methods disagree on it if two put it in opposite orders, each by more than any stated margin, and it's otherwise too close to tell if one is within that margin. Signs are counted likewise. A percentage is null where the mean size is within the margin. Agreement between methods doesn't show that they're right.", "quantities": [{"quantity": "the reaction's enthalpy at 298 K, in kJ/mol", "methods_and_checks": ["Single points, in Gaussian bases, on PBE0-D3(BJ) structures, with shared vibrational and spin–orbit terms. CCSD(T) is in a triple-zeta basis, with MP2's correction to quadruple zeta. A member may never have been made. The check that follows covers only the members that are marked as within it. On 30 measured transition metals' bond enthalpies (nearly all to F, Cl or methyl, and none of them to Zr or Hf), ωB97M-V is off by a mean of 18 kJ/mol (4.8%), and passes the marks that were set beforehand."], "members": [{"member": "ZrCl3(NEtMe) (X = Cl)", "ωB97M-V": 488.8, "PBE0-D3(BJ)": 484.8, "r²SCAN-D4": 489.9, "ωB97M(2)": 488.1, "CCSD(T)": 483.2}, {"member": "Zr(NMe2)3(NEtMe) (X = NMe2, dimethylamido)", "ωB97M-V": 373.3, "PBE0-D3(BJ)": 355.0, "r²SCAN-D4": 344.4, "ωB97M(2)": 375.6, "CCSD(T)": 374.9}, {"member": "Zr(NEtMe)(OMe)3 (X = OMe, methoxo)", "ωB97M-V": 465.0, "PBE0-D3(BJ)": 446.0, "r²SCAN-D4": 440.9, "ωB97M(2)": 467.6, "CCSD(T)": 471.3}], "agreement": {"margin": 4.0, "all methods": {"on_each_member's_sign": {"agree": 3, "disagree": 0}, "on_each_pair's_order": {"agree": 3, "disagree": 0}}, "PBE0-D3(BJ) against ωB97M-V": {"on_each_member's_sign": {"agree": 3, "disagree": 0}, "on_each_pair's_order": {"agree": 3, "disagree": 0}, "mean_difference": -13.8, "mean_absolute_difference_as_percent_of_the_mean_size": 3.1, "mean_absolute_difference_in_changes_between_members_as_percent_of_their_mean_size": 13.0}, "r²SCAN-D4 against ωB97M-V": {"on_each_member's_sign": {"agree": 3, "disagree": 0}, "on_each_pair's_order": {"agree": 3, "disagree": 0}, "mean_difference": -17.3, "mean_absolute_difference_as_percent_of_the_mean_size": 4.1, "mean_absolute_difference_in_changes_between_members_as_percent_of_their_mean_size": 26.0}, "ωB97M(2) against ωB97M-V": {"on_each_member's_sign": {"agree": 3, "disagree": 0}, "on_each_pair's_order": {"agree": 3, "disagree": 0}, "mean_difference": 1.4, "mean_absolute_difference_as_percent_of_the_mean_size": 0.4, "mean_absolute_difference_in_changes_between_members_as_percent_of_their_mean_size": 2.9}, "CCSD(T) against ωB97M-V": {"on_each_member's_sign": {"agree": 3, "disagree": 0}, "on_each_pair's_order": {"agree": 3, "disagree": 0}, "mean_difference": 0.767, "mean_absolute_difference_as_percent_of_the_mean_size": 1.0, "mean_absolute_difference_in_changes_between_members_as_percent_of_their_mean_size": 10.3}}}, {"quantity": "the length of the bond that breaks, in Å", "methods_and_checks": ["Relaxed in PBE0-D3(BJ), in the DFT code. On 33 measured gas-phase bond lengths, PBE0-D3(BJ) is off by a mean of 0.009 Å (0.5%), and passes the marks that were set beforehand."], "members": [{"member": "ZrCl3(NEtMe) (X = Cl)", "PBE0-D3(BJ)": 2.357}, {"member": "Zr(NMe2)3(NEtMe) (X = NMe2, dimethylamido)", "PBE0-D3(BJ)": 2.057}, {"member": "Zr(NEtMe)(OMe)3 (X = OMe, methoxo)", "PBE0-D3(BJ)": 1.932}]}]}